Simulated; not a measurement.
{"formula": "CdBrCl2", "space_group": "P-1", "property": "effective masses", "method": {"name": "r²SCAN+rVV10 without spin–orbit coupling or phonons, as the bare bands' conductivity masses, averaged over each edge's carriers at 300 K", "program": "The DFT code and BoltzTraP2 26.3.1", "known_error": "We have no test on bands as narrow as its holes', whose masses depend strongly on the functional, and whose real carriers often hop as small polarons, while in our tests the electrons' masses of 12 semiconductors were 8% off HSE06's."}, "notes": ["The layers lie in the ab plane.", "A carrier's mass is the harmonic mean over directions.", "The distance to the next band is the least at one k-point, among the states within 0.1 eV of the edge.", "Values are capped at 50 mₑ. A heavier mass is only rough, and the interpolation's noise can make it far too light.", "Coordinates of k are in the reciprocal axes of the conventional cell.", "The remaining notes are on the crystal's structure and ground state.", "The gap of a halide in r²SCAN+rVV10 is typically 25 to 35% too narrow, by our tests."], "values": {"electron_mass_mₑ": 1.4, "electron_masses_by_direction_mₑ": {"at 6° from b": 0.56, "at 8° from a": 3.9, "at 7° from the normal to the ab plane": 5.8}, "electron_mass_within_layers_mₑ": 0.98, "electron_density_of_states_mass_mₑ": 1.9, "effective_density_of_conduction_states_at_300_K_per_cm3": 6.8e+19, "conduction_bottom_at": "zone-boundary point k = (0, 0.5, 0)", "distance_to_the_next_conduction_band_eV": 2.1, "hole_mass_mₑ": 3.2, "hole_masses_by_direction_mₑ": {"along a": 1.1, "at 9° from the normal to the ab plane": "over 50", "at 3° from the normal to the ac plane": "over 50"}, "hole_mass_within_layers_mₑ": 2.2, "hole_density_of_states_mass_mₑ": 7.3, "effective_density_of_valence_states_at_300_K_per_cm3": 4.9e+20, "valence_top_at": "zone-boundary point k = (0, 0.5, −0.5)", "distance_to_the_next_valence_band_eV": 0.33}, "structure": {"cell": {"a": 3.859, "b": 6.587, "c": 9.318, "alpha": 96.08, "beta": 80.22, "gamma": 90.06}, "sites": [["Cd", "2i", 0.2501, 0.2501, 0.498], ["Br", "2i", 0.0769, 0.6656, 0.9868], ["Cl", "2i", 0.1859, 0.9427, 0.6591], ["Cl", "2i", 0.3143, 0.5628, 0.3442]], "relaxed_in": "r²SCAN+rVV10", "starting_structure": "a calculated one from the Alexandria database"}, "ground_state": {"method": "r²SCAN+rVV10", "program": "dft", "energy_above_hull_meV_per_atom": 49, "magnetic_order": "none"}, "notes_on_the_results": {"notes": ["Holes, whose edge lies at the zone-boundary point k = (0, 0.5, −0.5): 1.10 mₑ along a, 88 at 9° from the normal to the ab plane and 220 at 3° from the normal to the ac plane, with a harmonic mean of 3.24. Within the layers the mass runs from 1.10 mₑ along a to 210 along b, with a harmonic mean of 2.19, or 2.15 with the heavier counted as 50. Their density-of-states mass, with all bands and valleys, is 7.25 mₑ. At the edge's own wavevector, the next band lies 0.51 eV lower. Among the states within 0.1 eV of the edge, that vertical distance falls to about 0.33 eV."]}, "run_times": {"this_property": ["r²SCAN+rVV10 single point with band energies, 5 runs (8 atoms, 48 k-points): from 4 s (bands at 269 k-points) to 10 s (bands at 320 k-points) on 16 vCPUs, summing to 35 s.", "BoltzTraP2, band interpolation and Boltzmann transport (8 atoms, 3 bands, 650 irreducible k-points): 8 s on 4 vCPUs (Intel Xeon).", "Together these used 9.9 vCPU-minutes."]}}